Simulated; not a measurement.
{"formula": "Ni4Ge3As9", "space_group": "Cm", "property": "Bader charges", "method": {"name": "r²SCAN, with Bader's analysis of the density", "program": "our DFT code", "known_error": "In our tests on over 100 crystals, our DFT code's and VASP's mean charges of an element differed by 0.01 e in the median, and by about 0.3 e at most, in perchlorates, where our DFT code's match a calculation with all the electrons."}, "notes": ["Sites are numbered by element in the order of the structure's list, and are given only where an element's atoms differ by 0.05 e or more.", "A Bader charge is not an oxidation state: in a salt it's usually smaller, and in an alloy it also counts how the atoms share the space.", "Our own script averages the atoms' charges, and gives any maximum of the density on a bond between two like atoms of a non-metal or metalloid to those atoms.", "Electrons between the atoms, as in an electride, count as an atom's unless the density has a maximum there."], "structure": {"cell": {"a": 11.671, "b": 8.349, "c": 8.241, "beta": 134.84}, "sites": [["Ni", "4b", 0, 0.2476, 0], ["Ni", "4b", 0.0026, 0.2505, 0.4992], ["Ge", "2a", 0.5935, 0, 0.694], ["Ge", "2a", 0.5956, 0, 0.9971], ["Ge", "2a", 0.9049, 0, 0.3052], ["As", "2a", 0.9033, 0, 0.0051], ["As", "4b", 0.1025, 0.3458, 0.3506], ["As", "4b", 0.2502, 0.1505, 0.8398], ["As", "4b", 0.2521, 0.1519, 0.1564], ["As", "4b", 0.4036, 0.3437, 0.6499]], "relaxed_in": "r²SCAN", "starting_structure": "a calculated one from the Materials Project"}, "values": {"mean_charges_e": {"Ni": -0.02, "Ge": 0.18, "As": -0.05}, "charges_of_unlike_sites_e": {"Ni1": 0.03, "Ni2": -0.06, "Ge1": 0.22, "Ge2": 0.12, "Ge3": 0.21, "As1": -0.32, "As2": -0.02, "As3": -0.02, "As4": -0.03, "As5": -0.01}, "mean_basin_volumes_Å3": {"Ni": 12.3, "Ge": 18.5, "As": 19.9}}, "ground_state": {"method": "r²SCAN", "program": "our DFT code", "energy_above_hull_meV_per_atom": 53, "magnetic_order": "none"}, "run_times": {"this_property": ["Our DFT code, r²SCAN single point with Bader charges (16 atoms, 288 k-points): 84 s on 16 vCPUs (Intel Xeon)."]}}